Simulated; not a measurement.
{"formula": "CuCrV4O12", "space_group": "C2", "property": "band gap", "method": {"name": "HSE06, without phonons or spin–orbit coupling", "program": "dft", "known_error": "In our tests on 44 magnetic insulators of 3d metals, HSE06 missed the measured gap, mostly an edge of absorption, by 0.7 eV on average, and was usually too wide."}, "notes": ["The least direct gap is taken within one spin.", "Coordinates of k are in the reciprocal axes of the conventional cell.", "The remaining notes are on the crystal's structure and ground state.", "r²SCAN binds monovalent Cu in oxides too weakly against divalent Cu and the metal, by about 0.1 eV for each Cu atom in our test against measurement. So it makes Cu₂O unstable against CuO and Cu, though the real one is stable.", "r²SCAN+U can choose the wrong magnetic order, or give one to a crystal that really has none."], "caution": "The crystal's structure or ground state is in some doubt; see the notes after the results.", "structure": {"cell": {"a": 9.846, "b": 8.798, "c": 5.788, "beta": 110.06}, "sites": [["Cu", "2a", 0, 0.0016, 0], ["Cr", "2b", 0, 0.1724, 0.5], ["V", "4c", 0.1987, 0.5019, 0.4851], ["V", "4c", 0.208, 0.6852, 0.0015], ["O", "4c", 0.1083, 0.1688, 0.8624], ["O", "4c", 0.1198, 0.0089, 0.4262], ["O", "4c", 0.1302, 0.5874, 0.195], ["O", "4c", 0.1377, 0.323, 0.4676], ["O", "4c", 0.1474, 0.6077, 0.6985], ["O", "4c", 0.1561, 0.8627, 0.9869]], "relaxed_in": "r²SCAN+U (U = 1 eV on Cr and 1 eV on V)", "starting_structure": "a calculated one from the Alexandria database"}, "values": {"band_gap_eV": 1.41, "gap_type": "between opposite spins", "valence_top_at": "zone-boundary point k = (1, 0, −0.5)", "conduction_bottom_at": "zone-boundary point k = (0, 0, 0.5)", "least_direct_gap_eV": 1.5, "least_direct_gap_at": "zone-boundary point k = (0.5, 0.5, −0.5)", "sizes_of_the_largest_moments_within_atomic_spheres_μB": {"Cr": 2.41}}, "ground_state": {"method": "r²SCAN+U", "program": "dft", "energy_above_hull_meV_per_atom": 25, "band_gap_eV": 0.63, "magnetic_order": "ferromagnetic", "kind_of_order_is_decided_in_this_method": false}, "notes_on_the_results": {"notes": ["The valence top is in the majority spin, and the conduction bottom in the other.", "The remaining notes are on the crystal's structure and ground state.", "The magnetic order is undecided, since the lowest states are too close to rank with confidence.", "The gap depends on the order: in r²SCAN+U and on the same k-points, another state, with opposed spins and no net moment, has a gap that is 0.11 eV wider."]}, "run_times": {"this_property": ["HSE06 single point with band energies (18 atoms, 36 k-points, bands at 5 k-points, spin-polarised): 87 s on 16 vCPUs (AMD EPYC)."]}}